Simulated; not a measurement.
{"formula": "Ni2RuPt", "space_group": "P4/mmm", "property": "optical response and colour of a metal", "method": {"name": "r²SCAN", "program": "dft", "known_error": "In our tests on 21 metals, its reflectance near 633 nm missed the measured one by 4 percentage points in the median, but by 19 to 28 in copper, TiN and AuAl₂, and in an earlier test by 38 in VN."}, "notes": ["The spectrum is that of independent particles, without local fields or spin–orbit coupling. The free electrons' damping isn't calculated, but taken as 0.1 eV. The transitions between bands are smeared by 0.1 eV, and their lifetimes, which would smooth peaks and dips, are left out.", "A reflectance is a flat surface's at normal incidence, and the colour is that of its mirror reflection in daylight. They and ε are means over polarisations. The film is free-standing and has that mean ε, and the sunlight is AM1.5G. The sphere is far smaller than the wavelength, and a value for a range is a mean over photon energy.", "The lowest plasmon is taken as the first energy at which ε₁ rises through zero with an ε₂ under 2, or under 5 if that zero is sharp. The strongest peak of energy loss can lie far higher. Over 8 eV ε₁ often grazes zero, so the plasmon can be many eV wide, and another zero could have counted. Its energy hasn't been tested against measurement."], "values": {"unscreened_plasma_energy_of_free_electrons_eV": 5.77, "least_unscreened_plasma_energy_over_polarisations_eV": 4.78, "polarisation_of_plasmon_and_onset": "across c", "lowest_plasmon_eV": 23.58, "interband_onset_eV": null, "reflectance_percent": {"450 nm": 74, "550 nm": 75, "633 nm": 78, "650 nm": 78}, "permittivity_at_633_nm": {"ε1": -26, "ε2": 28}, "interband_ε2": {"0.5 eV": 215, "0.75 eV": 155, "1 eV": 85, "1.25 eV": 59, "1.5 eV": 46, "2 eV": 26, "3 eV": 14, "5 eV": 4.3}, "plasmonic_quality_−ε1/ε2_at_633_nm": 0.96, "colour_CIELAB": {"L*": 90, "a*": 2, "b*": 2, "C*": 2}, "sunlight_absorbed_by_an_opaque_piece_percent": 21, "daylight_through_a_10_nm_film_percent": 14, "width_of_hyperbolic_range_eV": 0.0, "absorption_of_a_small_sphere_in_water_um2_per_um3": {"400 to 700 nm": 8.7, "700 to 1350 nm": 1.7}, "mean_interband_ε2_from_800_to_2500_nm": 105}, "structure": {"cell": {"a": 2.644, "c": 7.138}, "sites": [["Ni", "2g", 0, 0, 0.2407], ["Ru", "1c", 0.5, 0.5, 0], ["Pt", "1d", 0.5, 0.5, 0.5]], "relaxed_in": "r²SCAN", "starting_structure": "a calculated one from the Alexandria database"}, "ground_state": {"method": "r²SCAN", "program": "dft", "energy_above_hull_meV_per_atom": 105, "magnetic_order": "none"}, "notes_on_the_results": {"notes": ["The free electrons' plasma energy is 5.77 eV (6.2 across c and 4.8 along c). The plasmon is given for light polarised across c, where the crystal conducts best. That polarisation's ε₁ first rises through zero at 8.51 eV, but with an ε₂ of 2.5 that is too damped to count as a plasmon. With such a loss a zero counts only if its width is under a fifth of its energy, and this one's width is 3.08 eV. The lowest zero that is sharp, or has little loss, is the plasmon at 23.58 eV.", "For light polarised across c, the ε₂ of the transitions between bands is already over 1 at 0.3 eV, the lowest energy that is looked at, so no onset is given. A clear window, in which it stays under 1 just above the plasmon, is looked for only where the plasmon lies under 5 eV.", "The absorption of a small sphere of it in water has no strong, clear peak between 0.5 and 5 eV, but rises to 111 μm² per μm³ by 5 eV. The sphere's plasmon needs ε₁ near −3.5 and a small ε₂."]}, "run_times": {"this_property": ["r²SCAN single point with independent-particle optics (4 atoms, 1,152 k-points, 74 bands, k·p interpolation between the k-points): 73 s on 4 vCPUs (Intel Xeon)."]}}